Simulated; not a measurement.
{"formula": "Mn6O5F7", "space_group": "P1", "property": "magnetic ground state among collinear orders", "method": {"name": "r²SCAN+U (U = 1.7 eV on Mn)", "program": "dft", "known_error": "On oxides and halides with a U in our tests, it told rightly whether a magnet has a net moment or is an antiferromagnet in 158 of 184, missed measured ordered moments by 0.3 μB on average, and gave an order to 10 of 11 that really have none. Its competing phases and elements may have used any of our builds. Put on one zero, their energies agreed within 0.13 meV per atom in nine of ten, but about one magnetic run in fifty ended in another state."}, "notes": ["The moments are spins alone, and a site's is that within a sphere whose radius is about 0.4 of its atom's shortest bond.", "A label such as Mn1 counts that element's sites, in the structure's order.", "In our tests on five chlorides and bromides, the gap in r²SCAN with a U was up to 1.5 eV too narrow. We have tested no fluoride, whose gap may be several eV too narrow."], "caution": "Some of these results are doubtful; see the notes after them.", "structure": {"cell": {"a": 4.731, "b": 5.68, "c": 7.786, "alpha": 85.39, "beta": 86.11, "gamma": 84.27}, "sites": [["Mn", "1a", 0, 0, 0], ["Mn", "1a", 0.0113, 0.6765, 0.3167], ["Mn", "1a", 0.021, 0.334, 0.6511], ["Mn", "1a", 0.5267, 0.1532, 0.3304], ["Mn", "1a", 0.5338, 0.837, 0.642], ["Mn", "1a", 0.6029, 0.511, 0.991], ["O", "1a", 0.3208, 0.1243, 0.5536], ["O", "1a", 0.7309, 0.1979, 0.1144], ["O", "1a", 0.7309, 0.8737, 0.4256], ["O", "1a", 0.7344, 0.5527, 0.7397], ["O", "1a", 0.8576, 0.7206, 0.1015], ["F", "1a", 0.1825, 0.2823, 0.8885], ["F", "1a", 0.2155, 0.6228, 0.532], ["F", "1a", 0.2585, 0.9502, 0.2143], ["F", "1a", 0.3162, 0.8069, 0.8725], ["F", "1a", 0.3204, 0.4557, 0.2272], ["F", "1a", 0.8085, 0.0518, 0.76], ["F", "1a", 0.8294, 0.3674, 0.4293]], "relaxed_in": "r²SCAN+U (U = 1.7 eV on Mn)", "starting_structure": "a calculated one from the Materials Project"}, "values": {"magnetic_order": "antiferromagnetic", "kind_of_order_is_decided_in_this_method": true, "net_moment_μB_per_formula_unit": 0.0, "site_moments_μB": {"Mn1": [3.4, -3.4], "Mn2": [3.37, -3.37], "Mn3": [3.4, -3.4], "Mn4": [3.41, -3.41], "Mn5": [3.37, -3.37], "Mn6": [4.0, -4.0], "O2": [0.06, -0.06], "O4": [0.07, -0.07], "O5": [0.07, -0.07], "F1": [0.03, -0.03], "F2": [0.04, -0.04], "F3": [0.13, -0.13], "F6": [0.1, -0.1], "F7": [0.04, -0.04]}, "list_of_orders": [{"order": "the ground state's order (spins opposed in all of the Mn4–Mn5 pairs at 2.93 Å, all of the Mn2–Mn3 pairs at 3.13 Å, all of the Mn2–Mn5 pairs at 3.40 Å, all of the Mn3–Mn4 pairs at 3.48 Å, none of the Mn1–Mn6 pairs at 3.51 Å, all of the Mn3–Mn4 pairs at 3.80 Å and all of the Mn2–Mn5 pairs at 3.87 Å)", "energy_meV_per_magnetic_atom": -2.8}, {"order": "spins opposed in none of the Mn4–Mn5 pairs at 2.93 Å, none of the Mn2–Mn3 pairs at 3.13 Å, none of the Mn2–Mn5 pairs at 3.40 Å, all of the Mn3–Mn4 pairs at 3.48 Å, none of the Mn1–Mn6 pairs at 3.51 Å, none of the Mn3–Mn4 pairs at 3.80 Å and all of the Mn2–Mn5 pairs at 3.87 Å", "energy_meV_per_magnetic_atom": -0.3}, {"order": "parallel spins", "energy_meV_per_magnetic_atom": 0}]}, "ground_state": {"method": "r²SCAN+U", "program": "dft", "energy_above_hull_meV_per_atom": 45}, "notes_on_the_results": {"notes": ["By their coarse meshes of k-points, the list's energies can be several meV off.", "Another structure of this formula, one from the Materials Project in space group C2, lies 7 meV per atom below the crystal.", "Spins are opposed in all of the Mn4–Mn5 pairs at 2.90 Å and in none of the Mn1–Mn2 pairs at 2.95 Å. The spins form (001) layers 2.5 to 2.7 Å apart, three up and three down.", "This is the lowest state found from 47 collinear starts. The list's distances and energies, per Mn, are from rougher runs with fewer k-points, on the structure relaxed from parallel spins. With the two compared states relaxed and with the full k-points, this state lies 3.9 meV per Mn below parallel spins. The list leaves out further states, from +0.7 up.", "The electrons with a U may settle in several states, and this is the lowest that a search found in this cell."]}}